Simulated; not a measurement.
{"formula": "Sc3Zr3PdTe2", "space_group": "P-62m", "property": "plasma frequency and Fermi velocity", "method": {"name": "r²SCAN", "program": "The DFT code and BoltzTraP2 26.3.1", "known_error": "In our tests on 28 metals, its plasma frequencies missed the measured ones by 13% in the median and were mostly too high, most of all in the magnets Fe and FeSn, at 1.7 and 2.6 times the measured."}, "notes": ["BoltzTraP2 interpolated the bands from 120 irreducible k-points. The sums over the Fermi surface are at 300 K, without spin–orbit coupling. The plasma frequency is Drude's, unscreened. All electrons are taken to have one mean free path λ, which isn't calculated. Correlations that make electrons heavier are left out."], "values": {"plasma_frequency_eV": 3.03, "rms_fermi_velocity_1e5_m_per_s": 3.36, "resistivity_times_mean_free_path_1e-16_ohm_m2": 18.2, "lowest_plasma_frequency_eV": 1.93, "highest_plasma_frequency_eV": 4.49, "resistivity_times_mean_free_path_along_best_axis_1e-16_ohm_m2": 8.28, "resistivity_times_mean_free_path_along_worst_axis_1e-16_ohm_m2": 45.7}, "structure": {"cell": {"a": 7.858, "c": 3.738}, "sites": [["Sc", "3f", 0.4008, 0, 0], ["Zr", "3g", 0.7519, 0, 0.5], ["Pd", "1a", 0, 0, 0], ["Te", "2d", "1/3", "2/3", 0.5]], "relaxed_in": "r²SCAN", "starting_structure": "a calculated one from the Open Quantum Materials Database"}, "ground_state": {"method": "r²SCAN", "program": "dft", "energy_above_hull_meV_per_atom": 61, "magnetic_order": "none"}, "notes_on_the_results": {"notes": ["The plasma frequency is 1.93 eV in the ab plane and 4.49 along c, with a root mean square of 3.03. On their own k-mesh, these sums have 0.69 states per eV and atom at the Fermi level.", "The resistivity times λ is 45.7 × 10⁻¹⁶ Ω m² in the ab plane and 8.28 along c, with a harmonic mean of 18.2."]}, "run_times": {"this_property": ["r²SCAN single point with band energies (9 atoms, 275 k-points, bands at 49 k-points): 28 s on 4 vCPUs (Intel Xeon).", "r²SCAN single point with band energies, 2 runs (9 atoms, 275 k-points): 12 s (bands at 120 k-points) and 33 s (bands at 320 k-points) on 16 vCPUs (Intel Xeon).", "BoltzTraP2, band interpolation and Boltzmann transport, 2 runs (9 atoms): 3 s (7 bands, 49 irreducible k-points) and 3 s (8 bands, 120 irreducible k-points) on 4 vCPUs (Intel Xeon).", "Together these used 14 vCPU-minutes."]}}